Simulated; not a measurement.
{"formula": "CaCu8Zn3", "space_group": "P3m1", "property": "Bader charges", "method": {"name": "r²SCAN, with Bader's analysis of the density", "program": "our DFT code", "known_error": "In our tests on over 100 crystals, our DFT code's and VASP's mean charges of an element differed by 0.01 e in the median, and by about 0.3 e at most, in perchlorates, where our DFT code's match a calculation with all the electrons."}, "notes": ["Sites are numbered by element in the order of the structure's list, and are given only where an element's atoms differ by 0.05 e or more.", "A Bader charge is not an oxidation state: in a salt it's usually smaller, and in an alloy it also counts how the atoms share the space.", "Our own script averages the atoms' charges, and gives any maximum of the density on a bond between two like atoms of a non-metal or metalloid to those atoms.", "Electrons between the atoms, as in an electride, count as an atom's unless the density has a maximum there."], "values": {"mean_charges_e": {"Ca": 1.32, "Cu": -0.25, "Zn": 0.21}, "charges_of_unlike_sites_e": {"Cu1": -0.31, "Cu2": -0.15, "Cu3": -0.23, "Cu4": -0.27, "Zn1": 0.23, "Zn2": 0.09, "Zn3": 0.32}, "mean_basin_volumes_Å3": {"Ca": 12.1, "Cu": 13.7, "Zn": 14.5}}, "structure": {"cell": {"a": 4.867, "c": 8.047}, "sites": [["Ca", "1a", 0, 0, 0], ["Cu", "1b", "1/3", "2/3", 0.064], ["Cu", "1b", "1/3", "2/3", 0.5658], ["Cu", "3d", 0.1655, 0.8345, 0.3222], ["Cu", "3d", 0.503, 0.497, 0.802], ["Zn", "1a", 0, 0, 0.6041], ["Zn", "1c", "2/3", "1/3", 0.1776], ["Zn", "1c", "2/3", "1/3", 0.5134]], "relaxed_in": "r²SCAN", "starting_structure": "a calculated one from the Alexandria database"}, "ground_state": {"method": "r²SCAN", "program": "our DFT code", "energy_above_hull_meV_per_atom": 107, "magnetic_order": "none"}, "run_times": {"this_property": ["Our DFT code, r²SCAN single point with Bader charges (12 atoms, 600 k-points): 82 s on 4 vCPUs (Intel Xeon)."]}}